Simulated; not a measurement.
{"step": "RuO(PhEt)* → Ru(PhEt)* + O*", "abbreviations": {"PhEt": "ethylbenzene, C8H10"}, "face": "Ru(10-11)", "about": "Part of a network of reactions for the thermal atomic layer deposition of Ru on itself. The slab was cut from the crystal at rev-vdW-DF2's lattice (a = 2.711, c = 4.276 Å), and is 6.5 Å thick, with its lowest 50% of atoms held. In rev-vdW-DF2 its surface energy is 10% above that of the lowest face that was tried, (0001). In rev-vdW-DF2's tests of this slab with Cl, CO and an adatom, a finer k-mesh than the energies' moved an energy of adsorption by up to 0.02 eV (1.0%), a wider cell (where the site was the same) by 0.008 eV (0.4%), and more held layers by 0.09 eV (4.8%), where the percentages are of those energies' mean size.", "method": "Plane-wave PAW DFT in our DFT code. rev-vdW-DF2 made the structures and vibrations, from starts that learned potentials proposed, and r²SCAN+rVV10, optB88-vdW and RPBE are single points on those structures. optB88-vdW is close kin to rev-vdW-DF2, so their agreement shows little, and RPBE has no dispersion, so it binds large fragments too weakly. A star marks what is adsorbed. Each fragment is alone in its cell on a clean face, where a film that grows is crowded and rough. Energies are electronic, with no zero-point energy unless they say so. The slab is Ru96, with its lowest 48 atoms held, in a cell of 1.59 nm² by 27.5 Å, with a dipole correction. Its k-mesh is 2×2 shifted for structures and 2×2 shifted for energies, which are extrapolated from a Gaussian smearing of 0.2 eV. Each energy had a search for lower electronic states. rev-vdW-DF2's also tested for a magnet, and the other methods have spin only where it found one. Wavenumbers are with the slab held still, so by the reduced mass the stretch of a bond to one of its atoms is too low, by up to about half where that atom is much the lighter. Reactants and products are each at their lowest found, and apart, from runs that aren't among those timed here. Atoms count as bonded within 1.22 times the sum of their covalent radii plus 0.1 Å, and hollows of different stacking aren't told apart.", "search": "The learned potential PET-MAD began 18 scans and 40 guesses with the bonds half made, and refined the lowest, which it also tried at 24 other places. Another learned potential climbed from 32 copies of the lowest tops. DFT tried 3 of the lowest paths, and a lower one may exist. Moves between sites and conformers are taken to be faster than the step. One calculator jumped between all these structures, which is the likely cause of any warning on its trajectory's energy.", "known_errors": ["Against 15 barriers of small molecules on Ru, Rh, Ir and NiAl, derived from measurements (three are those of functionals that match molecular beams, one of them RPBE), the mean absolute error was 0.41 eV (46% of the mean size) in rev-vdW-DF2, 0.50 (55%) in r²SCAN+rVV10, 0.35 (39%) in optB88-vdW and 0.16 (18%) in RPBE. On average rev-vdW-DF2 put the 7 from the gas 0.56 eV (77%) too low, the 5 splittings on the surface 0.29 eV (31%) too low and the 3 recombinations 0.28 eV (22%) too high. In rev-vdW-DF2, 29 differences between them of over 0.2 eV (0.87 on average) were 58% off, and 86% had the right sign. So rev-vdW-DF2 missed our pass mark (0.2 eV and 25%, with differences under 50% off and 85% right in sign). RPBE met it. Trends between faces are barely tested. No measured case had a halogen, a precursor or a large ligand, or was on Mo or a silicide.", "In all 26 whole reactions that were checked against tabulated enthalpies (of metal halides, carbonyls and RuO₄), all four methods put the way from the gaseous precursor to the film too far uphill, by a mean 1.6 to 1.9 eV a molecule (47% to 57% of the mean size). Their spread doesn't show this error, and how it's shared among the steps is unknown.", "A random 162 steps were searched again on PET-MAD alone, about three times as hard and from another seed. In rev-vdW-DF2 its top was over 0.1 eV lower (about 14% of a typical barrier) in 24, and that much higher in 11. Only 10 of the lower ones were converged saddles that lead to the products, and those were at most 0.5 eV lower.", "As a test of the program alone, VASP made r²SCAN+rVV10 single points on the same structures for 1099 steps of smaller fragments without spin. Its barriers differed from our DFT code's by a mean 0.004 eV (0.6% of their mean size), and by at most 0.03."], "outcome": "The top is a saddle that was converged on DFT's forces, with a negative curvature along its mode. DFT relaxations from its two sides gave the structures before and after it. Those could stop at 0.05 eV/Å, so either may be a shelf and no true minimum.", "top_above_the_reactants_eV": {"rev-vdW-DF2": 0.38, "r²SCAN+rVV10": 0.47, "optB88-vdW": 0.21, "RPBE": -0.02, "range": "0.49 eV, 181% of their mean size (0.26 eV without RPBE)"}, "reaction_energy_eV": {"rev-vdW-DF2": -0.18, "r²SCAN+rVV10": -0.09, "optB88-vdW": -0.42, "RPBE": -1.0, "range": "0.91 eV, 215% of their mean size (0.33 eV without RPBE)", "signs": "agree"}, "rates": {"about": "By transition-state theory, at kT/h over the highest in free energy of the top and the two sides, with no tunnelling, diffusion or count of equivalent paths. Where two fragments meet, a constant is per site, and is to be multiplied by both coverages. The adsorbate's atoms vibrate harmonically on a rigid slab, with imaginary modes and those under 50 cm⁻¹ raised to that, which understates the entropy of what is loosely bound.", "°C": [200, 300, 400], "forward": {"rev-vdW-DF2_zero_point_change_to_the_top_eV": 0.04, "rev-vdW-DF2_prefactor_over_the_top_at_300_°C_per_s": "2.3e+13", "log10_rate_constant_per_s": {"rev-vdW-DF2": [8.8, 9.7, 10.3], "r²SCAN+rVV10": [7.9, 8.9, 9.6], "optB88-vdW": [10.7, 11.2, 11.5], "RPBE": [13.0, 13.1, 13.1], "range": [5.1, 4.2, 3.5], "range_without_RPBE": [2.8, 2.3, 1.9]}}, "backward": {"rev-vdW-DF2_zero_point_change_to_the_top_eV": -0.1, "rev-vdW-DF2_prefactor_over_the_top_at_300_°C_per_s": "3.4e+12", "log10_rate_constant_per_s": {"rev-vdW-DF2": [7.6, 8.5, 9.1], "r²SCAN+rVV10": [7.6, 8.5, 9.1], "optB88-vdW": [6.8, 7.9, 8.6], "RPBE": [3.0, 4.7, 5.9], "range": [4.6, 3.8, 3.2], "range_without_RPBE": [0.8, 0.6, 0.5]}}}, "in_rev-vdW-DF2": {"apart": {"RuO(PhEt)*": "Ru to 4 Ru; C to 1 Ru (×4); C to 2 Ru (×2); O to 2 Ru", "Ru(PhEt)*": "Ru to 4 Ru", "O*": "O to 3 Ru"}, "along_the_path": {"before": {"eV_against_the_top_on_the_structures_mesh": -0.27, "parting_Ru1–O20_Å": 1.95, "bonded": "Ru to 4 Ru; C to 1 Ru (×4); O to 2 Ru"}, "top": {"eV_against_the_top_on_the_structures_mesh": 0.0, "parting_Ru1–O20_Å": 2.4, "bonded": "Ru to 4 Ru; C to 1 Ru (×4); O to 3 Ru"}, "after": {"eV_against_the_top_on_the_structures_mesh": -0.36, "parting_Ru1–O20_Å": 3.22, "bonded": "Ru to 5 Ru; C to 1 Ru (×2); C to 2 Ru (×2); O to 3 Ru"}}, "at_the_top": {"bonds_to_the_slab_Å": {"Ru1–Ru(s)": [2.41, 2.46, 2.6, 2.65], "C12–Ru(s)": [2.22], "C14–Ru(s)": [2.22], "C16–Ru(s)": [2.2], "C18–Ru(s)": [2.23], "O20–Ru(s)": [2.01, 2.02, 2.23]}, "own_bonds_Å": {"C2–C6": 1.54, "C6–C9": 1.51, "Ru1–C10": 2.19, "C9–C10": 1.42, "C10–C12": 1.47, "C12–C14": 1.44, "C14–C16": 1.46, "C9–C18": 1.46, "C16–C18": 1.44}, "bader_charge_e": -0.97, "bader_charges_e": {"Ru1": 0.25, "C2": 0.03, "C6": 0.05, "C9": -0.05, "C10": -0.13, "C12": -0.1, "C14": -0.12, "C16": -0.11, "C18": -0.12, "O20": -0.87}, "work_function_eV": {"clean": 5.2, "with_it": 4.38}, "d_band_centre_of_the_bonded_atoms_when_clean_eV": -1.38, "largest_move_of_a_slab_atom_Å": 0.15, "wavenumbers_cm-1": "207i 45 53 96 104 123 143 155 160 183 215 298 322 343 353 379 443 476 505 508 559 604 698 722 768 771 800 831 853 903 936 951 965 1024 1042 1093 1103 1142 1211 1264 1286 1308 1324 1356 1358 1395 1420 1437 1443 1452 2900 2930 2941 2947 2953 3015 3018 3022 3045 3048", "structure_Å": "Ru1 0.00 0.00 1.50; C2 2.43 1.54 4.92; H3 2.10 2.45 5.45; H4 2.14 0.67 5.52; H5 3.53 1.56 4.86; C6 1.80 1.49 3.52; H7 0.70 1.51 3.62; H8 2.08 2.39 2.95; C9 2.24 0.26 2.75; C10 1.49 -0.95 2.80; H11 0.73 -1.05 3.59; C12 2.10 -2.19 2.30; H13 1.60 -3.12 2.60; C14 3.50 -2.24 2.01; H15 4.03 -3.19 2.17; C16 4.30 -1.02 2.06; H17 5.35 -1.11 2.35; C18 3.62 0.23 2.29; H19 4.22 1.09 2.60; O20 -1.87 1.50 1.39; Ru(s) 1.58 0.47 -0.26; Ru(s) -0.27 -1.71 -0.25; Ru(s) -0.46 2.14 0.09; Ru(s) -2.25 0.00 0.10; Ru(s) 2.37 -2.16 0.10; Ru(s) 4.15 0.03 0.13; Ru(s) -3.04 2.48 -0.24"}}, "notes": ["Whatever has over nine atoms other than H is in a wider cell than the rest. Each energy is taken against its own cell's clean slab."], "notes_on_the_results": {"doubts": ["RuO(PhEt)* has a ring that lies on the slab, and holds its Ru by only one carbon, so it's well on the way to splitting."]}, "run_times": ["a search for a fragment's poses with the learned potential PET-MAD (116 atoms): 1,185 s on 16 vCPUs (Intel Xeon).", "a search for a step's saddles with the learned potential PET-MAD (116 atoms): 871 s on 16 vCPUs (AMD EPYC).", "rev-vdW-DF2 search for a saddle and its ends in our DFT code, with the learned potential PET-MAD choosing the steps (116 atoms): 2,097 s on 16 vCPUs (AMD EPYC).", "rev-vdW-DF2 relaxation of a slab in our DFT code (96 atoms): 107 s on 16 vCPUs (Intel Xeon).", "rev-vdW-DF2 single point on a slab in our DFT code, with a search for lower electronic states, 3 runs (96 to 116 atoms): 41 to 631 s each on 16 vCPUs (AMD EPYC).", "r²SCAN+rVV10 single point on a slab in our DFT code, with a search for lower electronic states, 2 runs (96 to 116 atoms): 284 to 592 s each on 16 vCPUs (AMD EPYC, Intel Xeon).", "optB88-vdW single point on a slab in our DFT code, with a search for lower electronic states, 2 runs (96 to 116 atoms): 58 to 185 s each on 16 vCPUs (AMD EPYC, Intel Xeon).", "RPBE single point on a slab in our DFT code, with a search for lower electronic states, 2 runs (96 to 116 atoms): 48 to 87 s each on 16 vCPUs (AMD EPYC, Intel Xeon).", "searches for saddles and their ends with a learned potential, and not DFT (116 atoms): 27 s on one shared H100.", "rev-vdW-DF2 force constants of an adsorbate by finite differences in our DFT code, 4 runs (116 atoms): 1,029 to 4,601 s each on 16 vCPUs (AMD EPYC, Intel Xeon)."]}